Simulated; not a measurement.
{"formula": "Hg2P2O7·2H2O", "space_group": "P-1", "property": "refractive index and optical absorption", "method": {"name": "r²SCAN by independent particles, moved to HSE06's gap, without excitons, local fields, phonons or spin–orbit coupling", "program": "dft", "known_error": "In our tests on 54 crystals with direct gaps over 1.2 eV, it missed the refractive index measured below the gap by 3% on average, while Abbe numbers were about a quarter too high, and absorption near the edge was often only half the measured."}, "notes": ["If p, d or f levels of Hg form a band edge, spin–orbit coupling mixes them, which can brighten a weak or forbidden transition, though not one that parity forbids, and can shrink the spread between polarisations.", "The onsets share the error of HSE06's gap. In our tests on 150 semiconductors to which it gave 1 to 4 eV, HSE06 missed the measured gap by 0.3 eV on average, and was up to about 1 eV too narrow in ionic ones.", "The remaining notes are on the crystal's structure and ground state.", "The gap in r²SCAN is typically 20 to 30% too narrow, by our tests."], "values": {"refractive_index_at_long_wavelengths": 1.74, "electronic_permittivity": 3.01, "refractive_index_at_589_nm": 1.76, "refractive_index_at_589_nm_by_polarisation": {"at 34° from a": 1.74, "at 51° from b": 1.76, "nearly perpendicular to the ab plane": 1.79}, "birefringence_at_long_wavelengths": 0.043, "birefringence_at_589_nm": 0.047, "abbe_number": 39, "onset_of_direct_absorption_at_1_per_μm_eV": 4.31, "onset_above_band_gap_eV": 0.54, "onset_of_direct_absorption_at_10_per_μm_eV": 5.5, "direct_absorption_at_589_nm_per_μm": 0, "efficiency_of_an_ideal_solar_cell_0.5_μm_thick_by_direct_absorption_percent": 0.0}, "structure": {"cell": {"a": 6.949, "b": 7.444, "c": 7.968, "alpha": 84.65, "beta": 75.13, "gamma": 72.69}, "sites": [["Hg", "2i", 0.1938, 0.2275, 0.0246], ["Hg", "2i", 0.2571, 0.6398, 0.255], ["H", "2i", 0.1737, 0.279, 0.5143], ["H", "2i", 0.189, 0.1088, 0.6444], ["H", "2i", 0.2051, 0.0384, 0.3721], ["H", "2i", 0.4246, 0.9646, 0.2493], ["P", "2i", 0.2244, 0.5351, 0.6875], ["P", "2i", 0.3306, 0.7965, 0.86], ["O", "2i", 0.0072, 0.4321, 0.2269], ["O", "2i", 0.1171, 0.1725, 0.555], ["O", "2i", 0.1622, 0.7646, 0.018], ["O", "2i", 0.2718, 0.4866, 0.4975], ["O", "2i", 0.2746, 0.7331, 0.694], ["O", "2i", 0.2783, 0.9738, 0.2605], ["O", "2i", 0.3109, 0.0068, 0.8211], ["O", "2i", 0.3613, 0.3874, 0.7841], ["O", "2i", 0.4526, 0.315, 0.1316]], "relaxed_in": "r²SCAN", "starting_structure": "a measured one from the Crystallography Open Database"}, "ground_state": {"method": "r²SCAN", "program": "dft", "energy_above_hull_meV_per_atom": 5, "magnetic_order": "none"}, "notes_on_the_results": {"notes": ["Every transition is moved up by 1.19 eV, which makes the least direct gap 3.85 eV, as in HSE06. The band gap in HSE06 is 3.77 eV, and without phonons nothing is absorbed between the two.", "The transition across r²SCAN's least direct gap, at Γ, is weak: its Kane energy 2|p|²/m is 0.12 eV, as a mean over polarisations. The first transition at that point whose mean Kane energy is 1 eV or more lies 1.39 eV higher.", "Direct absorption that is under 1 per μm, but can still matter in a thick piece, begins at the least direct gap of 3.85 eV.", "Some polarisation reaches 1 per μm at 3.98 eV, and at 4.69 eV all of them do, a spread of 0.71 eV. The first polarisation lies at 36° from a and the last at 19° from c, 85° apart.", "Up to 11 eV, the mean ε₂, smoothed, has a peak of 2.1 at 6.6 eV."]}, "run_times": {"this_property": ["HSE06 single point with band energies (34 atoms, 36 k-points, bands at 7 k-points): 47 s on 32 vCPUs (AMD EPYC).", "r²SCAN single point with independent-particle optics, 2 runs (34 atoms, 48 k-points): 19 s (1 k-point for the optics, 50 empty bands) and 4.1 min (89 empty bands) on 16 vCPUs (AMD EPYC).", "Together these used 96 vCPU-minutes."]}}